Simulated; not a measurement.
{"formula": "GdYScSbO7", "space_group": "Imma", "property": "altermagnetism and spin splitting", "method": {"name": "r²SCAN", "program": "dft", "known_error": "Its classing of a given order agreed with a second analysis for all 137 antiferromagnets in our tests, and r²SCAN overstated the largest splitting by 40% in the one metal that we set against photoemission (Yang et al., arXiv:2405.12575)."}, "notes": ["These values belong to the calculated collinear order, which may well not be the real one, and another order would have others.", "The remaining notes are on the crystal's structure and ground state.", "The gap in r²SCAN is typically 20 to 30% too narrow, by our tests.", "r²SCAN can choose the wrong magnetic order, or give one to a crystal that really has none."], "caution": "Some of these results are doubtful; see the notes after them.", "structure": {"cell": {"a": 7.308, "b": 7.404, "c": 10.357}, "sites": [["Gd", "4a", 0, 0, 0], ["Y", "4c", 0.25, 0.25, 0.25], ["Sc", "4d", 0.25, 0.25, 0.75], ["Sb", "4b", 0, 0, 0.5], ["O", "4e", 0, 0.25, 0.1322], ["O", "4e", 0, 0.25, 0.4292], ["O", "4e", 0, 0.25, 0.8478], ["O", "16j", 0.1991, 0.0292, 0.6259]], "relaxed_in": "r²SCAN", "starting_structure": "a calculated one from the Materials Project"}, "values": {"is_altermagnet": true, "largest_spin_moment_within_a_sphere_μB": 6.86, "wave_type": "d", "mean_splitting_in_the_top_1_eV_of_filled_states_eV": 0.021, "mean_splitting_in_the_bottom_1_eV_of_empty_states_eV": 0.013, "largest_splitting_in_those_filled_states_eV": 0.163, "is_clearly_below_other_sorts_of_order": false, "best_other_order_less_best_altermagnet_meV_per_magnetic_atom": 0.0}, "ground_state": {"method": "r²SCAN", "program": "dft", "energy_above_hull_meV_per_atom": 0, "magnetic_order": "antiferromagnetic"}, "notes_on_the_results": {"notes": ["In the calculated order, spins are opposed in all of the Gd–Gd pairs at 3.70 Å. The real crystal's pattern can be another.", "It is an altermagnet, of d-wave type. No translation or inversion takes one spin's atoms to the other's, but a twofold rotation does. So the two spins' bands are split, with a sign that changes across two surfaces through Γ. Of the orders that were searched, the best that isn't an altermagnet lies within 0.5 meV per Gd of it, which is too close to rank. That compares the best order of each sort on the structure and k-points of the search's rougher runs, and so leaves out what each gains by relaxing. An order that alternates from cell to cell is no altermagnet. For each of the 4 distinct ways to double the cell, the one that is most like this order was also run, with no atom moved from this order's own relaxed structure. The lowest of those, which alternates across the (001) planes, lies within 0.5 meV per Gd of it, which is too close to rank. The energy that is given for the best other order counts the lowest of the doubled cells too.", "The splittings leave out spin–orbit coupling, and are between each band and the same band of the other spin at its k-point. A mean splitting is over a mesh of 251 k-points that is skewed to keep off the planes where symmetry allows no splitting. The largest splitting found in the top 1 eV of the filled states is 0.16 eV, between −0.79 and −0.63 eV from the valence top, at the zone-boundary point k = (0, 0.5, 0.5). Bands are paired in order of energy, which understates a splitting where they cross. Here k is in the reciprocal axes of the conventional cell."]}, "run_times": {"this_property": ["r²SCAN single point with band energies (22 atoms, 5×5×5 k-mesh, bands at 125 k-points, spin-polarised): 58 s on 16 vCPUs (Intel Xeon).", "r²SCAN single point, 5 runs (spin-polarised): from 16 s (22 atoms, 4×4×4 k-mesh) to 44 s (44 atoms, 32 k-points) on 16 vCPUs (Intel Xeon), summing to 2.8 min.", "Together these used 59 vCPU-minutes."]}}